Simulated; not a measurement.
{"formula": "Ba2ZrTaS6", "space_group": "R-3m", "property": "electric field gradients and quadrupole couplings", "method": {"name": "r²SCAN", "program": "dft", "known_error": "In our tests on 74 crystals, 83 quadrupole couplings of various elements lay typically 10% from the measured ones, and within 25% four times in five, though small ones can be far off."}, "notes": ["The gradients are for atoms at rest. Vzz is the tensor's principal value of largest size. A coupling is the size of eQVzz/h, for the isotope's tabulated quadrupole moment Q (Stone, IAEA, INDC(NDS)-0833, 2021). A site's number counts its element's sites in the structure's order.", "Spin–orbit coupling is left out, which can move the gradients at and beside Ta. In our tests it moved some heavy elements' by next to nothing, and Bi's in Bi₂Se₃ by over half."], "caution": "The crystal's structure or ground state is in some doubt; see the notes after the results.", "structure": {"cell": {"a": 6.985, "c": 34.858}, "sites": [["Ba", "6c", 0, 0, 0.1272], ["Ba", "6c", 0, 0, 0.2929], ["Zr", "6c", 0, 0, 0.4171], ["Ta", "3a", 0, 0, 0], ["Ta", "3b", 0, 0, 0.5], ["S", "18h", 0.1636, 0.8364, 0.0399], ["S", "18h", 0.164, 0.836, 0.2072]], "relaxed_in": "r²SCAN", "starting_structure": "a calculated one from the Alexandria database"}, "values": {"sites": {"Ba1": {"Vzz_1e21_V_per_m2": 1.39, "asymmetry": 0.0, "isotope": "137Ba", "quadrupole_coupling_size_MHz": 7.93, "highest_NQR_line_MHz": 3.97}, "Ba2": {"Vzz_1e21_V_per_m2": 1.24, "asymmetry": 0.0, "isotope": "137Ba", "quadrupole_coupling_size_MHz": 7.06, "highest_NQR_line_MHz": 3.53}, "Zr": {"Vzz_1e21_V_per_m2": -6.16, "asymmetry": 0.0, "isotope": "91Zr", "quadrupole_coupling_size_MHz": 26.2, "highest_NQR_line_MHz": 7.87}, "Ta1": {"Vzz_1e21_V_per_m2": -0.39, "asymmetry": 0.0, "isotope": "181Ta", "quadrupole_coupling_size_MHz": 30.0, "highest_NQR_line_MHz": 6.42}, "Ta2": {"Vzz_1e21_V_per_m2": -31.3, "asymmetry": 0.0, "isotope": "181Ta", "quadrupole_coupling_size_MHz": 2400, "highest_NQR_line_MHz": 514}, "S1": {"Vzz_1e21_V_per_m2": 1.88, "asymmetry": 0.15, "Vzz_axis": "along its bonds to Ta and Zr", "isotope": "33S", "quadrupole_coupling_size_MHz": 3.15, "highest_NQR_line_MHz": 1.58}, "S2": {"Vzz_1e21_V_per_m2": 1.91, "asymmetry": 0.58, "Vzz_axis": "at 17° to its shortest bond (to Ta)", "isotope": "33S", "quadrupole_coupling_size_MHz": 3.21, "highest_NQR_line_MHz": 1.69}}}, "ground_state": {"method": "r²SCAN", "program": "dft", "energy_above_hull_meV_per_atom": 41, "magnetic_order": "none"}, "notes_on_the_results": {"notes": ["By Löwdin's projections, S1's p orbital along the axis of Vzz holds 1.52 electrons, and the two across it 1.61 each on average; S2's p orbital along the axis of Vzz holds 1.54 electrons, and the two across it 1.58 each on average. These counts move charge from anions to cations, so they compare only between sites with like neighbours, and to about 0.03 electron. In our tests an imbalance of under 0.2 electron followed the gradient poorly.", "The remaining notes are on the crystal's structure and ground state.", "In r²SCAN, a gap as narrow as this crystal's is often half the real one, or less."]}, "run_times": {"this_property": ["r²SCAN single point with electric field gradients (20 atoms, 108 k-points): 30 s on 4 vCPUs (Intel Xeon).", "r²SCAN single point (20 atoms, 108 k-points): 35 s on 4 vCPUs (Intel Xeon).", "Together these used 4.3 vCPU-minutes."]}}